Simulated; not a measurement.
{"formula": "Na5I4Cl", "space_group": "I4/mmm", "property": "electric field gradients and quadrupole couplings", "method": {"name": "r²SCAN+rVV10", "program": "dft", "known_error": "In our tests on 74 crystals, 83 quadrupole couplings of various elements lay typically 10% from the measured ones, and within 25% four times in five, though small ones can be far off."}, "notes": ["The gradients are for atoms at rest. Vzz is the tensor's principal value of largest size. A coupling is the size of eQVzz/h, for the isotope's tabulated quadrupole moment Q (Stone, IAEA, INDC(NDS)-0833, 2021). A site's number counts its element's sites in the structure's order.", "Spin–orbit coupling is left out, which can move the gradients at and beside I. In our tests it moved some heavy elements' by next to nothing, and Bi's in Bi₂Se₃ by over half.", "The remaining notes are on the crystal's structure and ground state.", "The gap of a halide in r²SCAN+rVV10 is typically 25 to 35% too narrow, by our tests.", "With spin–orbit coupling a gap in r²SCAN+rVV10 is usually too narrow, so it needn't be nearer the real one than the gap without."], "structure": {"cell": {"a": 4.446, "c": 31.174}, "sites": [["Na", "2a", 0, 0, 0], ["Na", "4e", 0, 0, 0.2005], ["Na", "4e", 0, 0, 0.4102], ["I", "4e", 0, 0, 0.0971], ["I", "4e", 0, 0, 0.3029], ["Cl", "2b", 0, 0, 0.5]], "relaxed_in": "r²SCAN+rVV10", "starting_structure": "a calculated one from the Alexandria database"}, "values": {"sites": {"Na1": {"Vzz_1e21_V_per_m2": -0.84, "asymmetry": 0.0, "isotope": "23Na", "quadrupole_coupling_size_MHz": 2.12, "highest_NQR_line_MHz": 1.06}, "Na2": {"Vzz_1e21_V_per_m2": 0.192, "asymmetry": 0.0, "isotope": "23Na", "quadrupole_coupling_size_MHz": 0.482, "highest_NQR_line_MHz": 0.241}, "Na3": {"Vzz_1e21_V_per_m2": -0.057, "asymmetry": 0.0, "isotope": "23Na", "quadrupole_coupling_size_MHz": 0.144, "highest_NQR_line_MHz": 0.072}, "I1": {"Vzz_1e21_V_per_m2": 0.82, "asymmetry": 0.0, "isotope": "127I", "quadrupole_coupling_size_MHz": 13.7, "highest_NQR_line_MHz": 4.12}, "I2": {"Vzz_1e21_V_per_m2": 0.27, "asymmetry": 0.0, "isotope": "127I", "quadrupole_coupling_size_MHz": 4.42, "highest_NQR_line_MHz": 1.33}, "Cl": {"Vzz_1e21_V_per_m2": -0.151, "asymmetry": 0.0, "Vzz_axis": "along c (towards a neighbouring Na)", "isotope": "35Cl", "quadrupole_coupling_size_MHz": 0.299, "highest_NQR_line_MHz": 0.149}}}, "ground_state": {"method": "r²SCAN+rVV10", "program": "dft", "energy_above_hull_meV_per_atom": 29, "magnetic_order": "none"}, "notes_on_the_results": {"notes": ["By Löwdin's projections, Cl's p orbital along the axis of Vzz holds 1.92 electrons, and the two across it 1.93 each on average. These counts move charge from anions to cations, so they compare only between sites with like neighbours, and to about 0.03 electron. In our tests an imbalance of under 0.2 electron followed the gradient poorly."]}, "run_times": {"this_property": ["r²SCAN+rVV10 single point with electric field gradients (10 atoms, 144 k-points): 20 s on 4 vCPUs (AMD EPYC).", "r²SCAN+rVV10 single point (10 atoms, 144 k-points): 29 s on 4 vCPUs (Intel Xeon).", "Together these used 3.3 vCPU-minutes."]}}